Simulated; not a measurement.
{"material": "amorphous SiO₂/largely crystalline HfO₂ with an oxide layer of 75% Sn and 25% Sr", "family": "dipole layers between amorphous silica and largely crystalline hafnia", "design": {"dopant": "Sr", "codopant": "Sn", "share": 75}, "added_cations_1e14_per_cm2": {"Sn": 5.44, "Sr": 1.81}, "method": "Learned potentials made this structure. NEP89 quenched the two films, and PET-MAD relaxed them, and then, with every mass set to 25 u, melted the middle of the stack at 5000 K, held it at 3200 K for 4.5 ps, cooled it to 1400 K in 9 ps and then to 100 K, and relaxed it. r²SCAN at 500 eV (PAW, Γ point, dipole correction) then relaxed it for up to 12 steps, towards 0.12 eV/Å. Atoms tagged 0 stayed where the potentials put them, and those tagged 2 moved as one body. The undoped stacks' and crystalline oxides' values were calculated beforehand in the DFT code, with the same PAW files. A threshold shift is the vacuum step of a blank, which is the same stack with a layer of HfO₂, less this stack's.", "check_against_measurements": "This method missed its check: for six elements, differences between mean shifts were 0.32 V off, where 0.25 was allowed and predicting no change gives 0.44. That supports a large change's direction, and not its size. The other quantities are unchecked. No measured shift was compared for Sn. Measured with Sr alone, in other stacks: the most negative of five caps of unknown dose (Kirsch et al., Applied Physics Letters, 2008), whose shifts were 0.25 to 0.6 V in size (Sivasubramani et al., VLSI Symposium 2007).", "limits": "There is no silicon channel, gate metal or fixed charge, and the layer was put at the interface by hand. The potentials have no explicit long-range electrostatics. PET-MAD's energies favour large dipoles more than r²SCAN's do, so it probably exaggerates differences between layers. The slab's free faces can set its gap. The melt's height is fixed by an assumed volume for each oxide, which the added thickness mostly repeats.", "note": "This is one small glass. Its step scatters from glass to glass by 0.6 to 1.2 V, depending on the layer, so only the mean of many is a prediction. A state's shares are as the DFT code divides it among the atoms, and another division would give other shares.", "zero_of_the_shifts": "The blank only adds HfO₂ to HfO₂, which should shift nothing, yet its vacuum step lies 0.26 ± 0.05 V from that of the stack with no layer, for an unknown cause. So the zero of these shifts is unsure by about that much, and those from the blank were mostly more negative than the measured ones.", "threshold_shift_of_all_cells_V": {"mean": -0.288, "standard_error": 0.073, "cells": 123, "mean_from_the_stack_with_no_layer": -0.022}, "r2SCAN": {"vacuum_step_hafnia_less_silica_eV": -1.284, "slab_gap_eV": 2.981, "highest_filled_state_shares": {"Si": 0.0, "O": 0.95, "Hf": 0.0, "Sn": 0.03, "Sr": 0.01}, "lowest_empty_state_shares": {"Si": 0.03, "O": 0.61, "Hf": 0.03, "Sn": 0.33, "Sr": 0.02}, "threshold_shift_V": 0.018, "largest_force_left_eV_per_angstrom": 0.099, "dopants": {"Sn": {"effective_coordination_number": 4.74, "oxygen_bond_angstrom": 2.01, "share_of_its_oxygens_on_Si": 0.36, "share_of_its_oxygens_on_Hf": 0.41}, "Sr": {"effective_coordination_number": 5.61, "oxygen_bond_angstrom": 2.575, "share_of_its_oxygens_on_Si": 0.54, "share_of_its_oxygens_on_Hf": 0.31}}, "Si_O_Si_bridges": 44, "oxygens_on_one_Si": 9, "O_O_bonds": 0}, "structure_from_the_learned_potentials": {"cell_angstrom": [10.5, 10.5, 29.0], "elements": "Si O Si O O O O O O Si O O Si O O O Si O O O Si O O O Si O O O O O Si O Si Si Si Si Si Si O O O O O Si Si O O O Si O O Si O Si Si O O Si O Si O O O O Si O O O O O Si O O O O Hf O O O O Hf O O Hf O Hf Hf O O O O O Hf O Hf O Hf O Hf Hf Hf O Hf O Hf O Hf O Hf O O Hf O O Hf O Hf O O O O O O Hf Hf Hf Hf O O O O Hf O O O O O O O O O Hf O O O O Sn O Sn O O O Sr O Sn O O Sn Sn O O Sr O O O Sn", "tags": "1101011001111011100000001111101011110001110010010010100110011011100100011222211212221212111121121112121222112221121122111211122112222222111122121111111111111111111111", "positions_angstrom": [[7.13, 5.55, 12.934], [10.478, 3.978, 15.399], [9.562, 9.841, 6.395], [8.698, 6.949, 10.037], [8.583, 8.67, 5.786], [1.732, 1.864, 11.92], [1.861, 9.93, 12.683], [3.155, 3.699, 7.95], [9.185, 4.072, 5.69], [2.21, 6.322, 10.857], [1.982, 10.374, 10.04], [10.203, 0.185, 11.235], [7.491, 7.977, 9.658], [2.905, 9.26, 7.682], [4.18, 9.091, 10.059], [5.758, 3.386, 9.715], [2.712, 9.066, 9.329], [1.441, 1.63, 7.385], [7.373, 2.01, 5.869], [2.531, 6.176, 7.4], [7.741, 3.559, 6.321], [5.068, 5.57, 7.679], [2.299, 7.861, 5.459], [6.284, 1.317, 8.141], [1.288, 0.34, 11.437], [1.524, 2.995, 9.726], [8.037, 9.444, 10.116], [3.867, 3.054, 11.457], [3.277, 2.666, 16.229], [8.574, 0.166, 7.411], [7.744, 1.854, 11.906], [7.752, 3.458, 7.976], [4.721, 8.103, 11.23], [6.956, 2.529, 9.038], [5.427, 3.459, 11.291], [2.401, 1.323, 16.476], [7.122, 0.737, 6.884], [2.515, 6.272, 5.782], [0.587, 4.054, 7.405], [5.613, 4.286, 17.886], [6.124, 2.195, 12.096], [3.243, 5.493, 9.774], [2.121, 0.061, 5.481], [1.067, 1.28, 5.816], [9.504, 6.912, 11.47], [4.037, 5.784, 5.305], [10.129, 0.573, 5.482], [2.039, 7.681, 9.778], [3.575, 5.255, 8.234], [0.416, 9.106, 6.906], [6.075, 4.791, 11.92], [7.108, 8.424, 6.485], [8.613, 5.855, 12.351], [5.492, 5.781, 6.119], [1.964, 9.177, 6.356], [7.882, 0.282, 12.3], [3.581, 6.964, 11.732], [1.657, 3.068, 8.122], [7.347, 8.009, 8.045], [2.24, 3.269, 11.166], [6.148, 7.597, 10.552], [6.373, 9.893, 6.326], [2.511, 7.399, 14.453], [1.972, 4.752, 11.713], [8.863, 9.798, 11.468], [0.985, 2.749, 5.107], [1.237, 5.369, 5.234], [7.922, 2.063, 10.272], [6.233, 7.219, 5.853], [6.572, 4.59, 5.793], [0.334, 4.105, 5.804], [9.29, 8.4, 12.176], [2.695, 0.201, 15.328], [2.276, 8.172, 22.072], [0.512, 3.239, 23.887], [4.024, 7.058, 22.359], [5.77, 5.652, 21.873], [0.564, 1.517, 20.003], [3.946, 6.787, 20.215], [7.529, 0.432, 23.824], [5.761, 0.211, 19.72], [4.02, 3.243, 23.886], [0.519, 0.43, 23.83], [4.018, 1.807, 22.361], [7.386, 4.265, 19.851], [0.524, 7.056, 22.366], [9.237, 5.38, 19.78], [7.516, 3.241, 23.883], [7.68, 9.387, 16.584], [2.23, 9.181, 18.229], [0.53, 9.481, 20.142], [4.029, 9.457, 20.1], [9.267, 4.391, 23.46], [9.043, 1.373, 18.111], [5.753, 5.54, 19.732], [2.263, 0.395, 21.876], [9.185, 0.079, 19.769], [2.897, 1.094, 18.05], [7.482, 2.853, 18.389], [2.266, 4.39, 23.461], [2.319, 0.085, 19.785], [5.768, 2.923, 22.066], [7.709, 7.818, 18.072], [4.017, 5.682, 23.827], [0.514, 1.805, 22.358], [4.031, 8.49, 23.887], [3.964, 8.087, 18.574], [0.597, 6.758, 20.277], [5.769, 4.392, 23.455], [7.524, 8.491, 23.885], [5.775, 8.175, 22.064], [0.623, 8.018, 18.71], [9.27, 3.955, 18.264], [9.267, 5.651, 21.88], [2.242, 5.308, 19.766], [3.985, 1.576, 20.191], [9.277, 9.643, 23.456], [9.278, 8.173, 22.072], [9.483, 6.786, 18.321], [0.486, 4.25, 20.037], [7.584, 6.764, 20.143], [0.529, 8.488, 23.893], [9.627, 9.325, 18.102], [4.052, 2.846, 18.392], [0.36, 2.817, 18.454], [7.52, 1.807, 22.354], [5.777, 9.64, 23.456], [4.575, 5.515, 15.211], [4.051, 4.274, 19.873], [5.772, 0.398, 21.873], [7.515, 5.684, 23.832], [7.524, 7.058, 22.36], [4.021, 0.432, 23.829], [2.266, 2.919, 22.075], [9.273, 0.398, 21.869], [2.261, 5.647, 21.877], [2.133, 3.824, 18.204], [0.785, 1.435, 16.795], [5.788, 1.686, 18.276], [5.24, 9.663, 17.989], [0.518, 5.68, 23.837], [2.276, 9.641, 23.461], [7.461, 9.493, 19.583], [9.266, 2.925, 22.067], [0.107, 9.072, 15.605], [6.378, 6.861, 13.472], [8.859, 3.135, 14.777], [8.906, 1.159, 14.997], [4.542, 7.294, 14.113], [4.818, 8.867, 12.687], [7.358, 4.604, 14.263], [0.577, 6.633, 11.365], [4.251, 0.813, 13.12], [5.728, 7.08, 18.416], [5.839, 9.973, 16.099], [7.464, 3.296, 16.369], [4.751, 8.361, 15.776], [6.34, 5.0, 16.03], [9.482, 0.034, 16.432], [8.66, 2.818, 12.778], [7.454, 6.455, 16.673], [2.101, 4.93, 15.701], [7.55, 1.508, 20.202], [5.627, 0.932, 14.951], [2.266, 6.65, 18.194], [1.68, 9.17, 14.502]]}, "structure_after_r2SCAN": {"cell_angstrom": [10.5, 10.5, 29.0], "elements": "Si O Si O O O O O O Si O O Si O O O Si O O O Si O O O Si O O O O O Si O Si Si Si Si Si Si O O O O O Si Si O O O Si O O Si O Si Si O O Si O Si O O O O Si O O O O O Si O O O O Hf O O O O Hf O O Hf O Hf Hf O O O O O Hf O Hf O Hf O Hf Hf Hf O Hf O Hf O Hf O Hf O O Hf O O Hf O Hf O O O O O O Hf Hf Hf Hf O O O O Hf O O O O O O O O O Hf O O O O Sn O Sn O O O Sr O Sn O O Sn Sn O O Sr O O O Sn", "tags": "1101011001111011100000001111101011110001110010010010100110011011100100011222211212221212111121121112121222112221121122111211122112222222111122121111111111111111111111", "positions_angstrom": [[7.155, 5.64, 12.805], [10.364, 3.671, 15.65], [9.562, 9.841, 6.395], [8.774, 7.03, 9.988], [8.583, 8.67, 5.786], [1.785, 1.886, 11.88], [1.805, 9.884, 12.474], [3.155, 3.699, 7.95], [9.185, 4.072, 5.69], [2.244, 6.36, 10.856], [1.985, 10.45, 9.928], [10.186, 0.336, 11.104], [7.54, 8.03, 9.633], [2.905, 9.26, 7.682], [4.207, 9.16, 10.015], [5.722, 3.383, 9.656], [2.729, 9.114, 9.311], [1.441, 1.63, 7.385], [7.373, 2.01, 5.869], [2.531, 6.176, 7.4], [7.741, 3.559, 6.321], [5.068, 5.57, 7.679], [2.299, 7.861, 5.459], [6.284, 1.317, 8.141], [1.273, 0.4, 11.319], [1.509, 3.055, 9.729], [8.067, 9.508, 10.04], [3.889, 3.13, 11.424], [3.067, 2.565, 15.734], [8.574, 0.166, 7.411], [7.755, 1.908, 11.842], [7.752, 3.458, 7.976], [4.78, 8.186, 11.172], [6.938, 2.538, 9.012], [5.452, 3.527, 11.235], [2.284, 1.201, 16.104], [7.122, 0.737, 6.884], [2.515, 6.272, 5.782], [0.587, 4.054, 7.405], [5.435, 4.256, 17.529], [6.154, 2.294, 12.069], [3.221, 5.494, 9.77], [2.121, 0.061, 5.481], [1.067, 1.28, 5.816], [9.564, 7.011, 11.42], [4.037, 5.784, 5.305], [10.129, 0.573, 5.482], [2.087, 7.728, 9.8], [3.575, 5.255, 8.234], [0.416, 9.106, 6.906], [6.132, 4.887, 11.752], [7.108, 8.424, 6.485], [8.654, 5.986, 12.301], [5.492, 5.781, 6.119], [1.964, 9.177, 6.356], [7.868, 0.331, 12.211], [3.674, 6.979, 11.687], [1.657, 3.068, 8.122], [7.347, 8.009, 8.045], [2.262, 3.321, 11.15], [6.2, 7.668, 10.522], [6.373, 9.893, 6.326], [2.383, 7.273, 14.161], [1.998, 4.79, 11.755], [8.889, 9.899, 11.376], [0.985, 2.749, 5.107], [1.237, 5.369, 5.234], [7.922, 2.09, 10.219], [6.233, 7.219, 5.853], [6.572, 4.59, 5.793], [0.334, 4.105, 5.804], [9.384, 8.52, 12.084], [2.664, 0.033, 15.028], [2.127, 8.157, 21.663], [0.364, 3.224, 23.478], [3.876, 7.043, 21.95], [5.622, 5.637, 21.464], [0.406, 1.498, 19.469], [3.77, 6.772, 19.799], [7.38, 0.417, 23.415], [5.6, 0.159, 19.333], [3.872, 3.228, 23.476], [0.371, 0.415, 23.421], [3.87, 1.792, 21.952], [7.188, 4.253, 19.522], [0.376, 7.04, 21.956], [9.071, 5.355, 19.386], [7.368, 3.226, 23.474], [7.556, 9.3, 16.178], [2.07, 9.167, 17.827], [0.384, 9.445, 19.759], [3.869, 9.448, 19.683], [9.119, 4.376, 23.051], [8.87, 1.355, 17.658], [5.574, 5.521, 19.352], [2.115, 0.38, 21.466], [9.086, 0.098, 19.36], [2.837, 1.044, 17.65], [7.306, 2.801, 18.097], [2.118, 4.375, 23.051], [2.139, 0.083, 19.371], [5.62, 2.908, 21.656], [7.564, 7.792, 17.727], [3.869, 5.667, 23.418], [0.366, 1.79, 21.949], [3.882, 8.476, 23.478], [3.813, 8.073, 18.148], [0.467, 6.732, 19.873], [5.621, 4.377, 23.045], [7.376, 8.476, 23.476], [5.627, 8.16, 21.655], [0.479, 7.991, 18.31], [9.011, 3.944, 17.914], [9.119, 5.636, 21.47], [2.084, 5.285, 19.345], [3.81, 1.57, 19.808], [9.129, 9.628, 23.047], [9.13, 8.158, 21.663], [9.336, 6.764, 17.939], [0.33, 4.234, 19.512], [7.436, 6.759, 19.746], [0.381, 8.473, 23.484], [9.469, 9.296, 17.745], [3.893, 2.81, 18.042], [0.16, 2.873, 17.824], [7.372, 1.792, 21.945], [5.629, 9.625, 23.046], [4.471, 5.389, 14.844], [3.884, 4.249, 19.51], [5.624, 0.383, 21.464], [7.367, 5.669, 23.423], [7.376, 7.043, 21.95], [3.873, 0.417, 23.42], [2.117, 2.904, 21.666], [9.125, 0.383, 21.46], [2.112, 5.632, 21.468], [2.029, 3.805, 17.761], [0.679, 1.193, 16.44], [5.618, 1.655, 17.933], [5.124, 9.632, 17.611], [0.37, 5.665, 23.428], [2.128, 9.626, 23.052], [7.324, 9.505, 19.187], [9.118, 2.91, 21.658], [-0.018, 8.943, 15.302], [6.338, 6.896, 13.368], [8.762, 3.061, 14.66], [8.913, 1.095, 14.62], [4.424, 7.207, 13.87], [4.812, 8.932, 12.623], [7.395, 4.631, 14.069], [0.628, 6.673, 11.366], [4.158, 0.877, 12.953], [5.578, 7.062, 18.052], [5.703, 9.858, 15.726], [7.254, 3.169, 16.044], [4.551, 8.248, 15.556], [6.212, 4.934, 15.733], [9.353, -0.064, 16.068], [8.738, 2.878, 12.644], [7.308, 6.399, 16.35], [2.026, 4.86, 15.371], [7.435, 1.502, 19.811], [5.605, 0.91, 14.702], [2.112, 6.615, 17.754], [1.576, 9.044, 14.245]]}, "run_times": ["melt and quench of 2 cells with the learned potential PET-MAD, 64 runs (166 atoms): 2,169 to 5,450 s each on 4 vCPUs (AMD EPYC, Intel Xeon).", "r²SCAN relaxation, 127 runs (166 atoms): 110 to 1,096 s each on 16 vCPUs (AMD EPYC, Intel Xeon).", "HSE06 single point, 4 runs (166 atoms): 696 to 1,161 s each on 16 vCPUs (Intel Xeon)."]}